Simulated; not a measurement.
{"formula": "Li6NIBr2", "space_group": "C2/m", "property": "Bader charges", "method": {"name": "r²SCAN, with Bader's analysis of the density", "program": "our DFT code", "known_error": "In our tests on over 100 crystals, our DFT code's and VASP's mean charges of an element differed by 0.01 e in the median, and by about 0.3 e at most, in perchlorates, where our DFT code's match a calculation with all the electrons."}, "notes": ["A Bader charge is not an oxidation state: in a salt it's usually smaller, and in an alloy it also counts how the atoms share the space.", "Our own script averages the atoms' charges, and gives any maximum of the density on a bond between two like atoms of a non-metal or metalloid to those atoms.", "The values leave out spin–orbit coupling.", "The remaining notes are on the crystal's structure and ground state.", "The gap in r²SCAN is typically 20 to 30% too narrow, by our tests."], "caution": "The crystal's structure or ground state is in some doubt; see the notes after the results.", "values": {"mean_charges_e": {"Li": 0.88, "N": -2.49, "I": -0.91, "Br": -0.94}, "mean_basin_volumes_Å3": {"Li": 3.9, "N": 34.2, "I": 54.3, "Br": 43.7}}, "structure": {"cell": {"a": 8.535, "b": 8.345, "c": 6.765, "beta": 124.14}, "sites": [["Li", "4i", 0.1191, 0, 0.8292], ["Li", "8j", 0.1563, 0.1674, 0.2181], ["N", "2a", 0, 0, 0], ["I", "2b", 0, 0.5, 0], ["Br", "4h", 0, 0.2297, 0.5]], "relaxed_in": "r²SCAN", "starting_structure": "a calculated one, made by putting other elements into a structure from the Materials Project or the Crystallography Open Database and relaxing it with the learned potential PET-OMat"}, "ground_state": {"method": "r²SCAN", "program": "our DFT code", "energy_above_hull_meV_per_atom": 18, "magnetic_order": "none"}, "notes_on_the_results": {"notes": ["The remaining notes are on the crystal's structure and ground state.", "The competing phase LiI in space group P6_3mc has its ions in tetrahedra, and isn't the usual form, which is rock salt."]}, "run_times": {"this_property": ["Our DFT code, r²SCAN single point with Bader charges (10 atoms, 200 k-points): 14 s on 4 vCPUs (Intel Xeon)."]}}